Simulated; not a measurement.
{"formula": "C14H12CdN8S2", "space_group": "P-1", "property": "relaxed structure and formation energy", "method": {"name": "r²SCAN+rVV10", "program": "dft", "known_error": "On molecular and organic crystals with hydrogen in our tests, none with a Hubbard U, it put 14 formation energies 0.1 eV per atom below their measured enthalpies, and made volumes 5% too small, on average. Its competing phases and elements may have used one too. Put on one zero, their energies agreed within 0.13 meV per atom in nine of ten, but about one magnetic run in fifty ended in another state."}, "notes": ["The hull is built from a list of measured and predicted phases of these elements, in the same method. Most of those were relaxed by a learned potential and then loosely by DFT, which in a few left the potential's cell as it was.", "The formation energy leaves out zero-point energy, which matters with so much hydrogen.", "An organic compound can lie far above the hull and still keep, since its bonds change only over high barriers.", "The groups are judged by their atoms' distances, and leave out bonds to metals.", "A label such as C1 counts that element's sites, in the structure's order.", "The formation energy is relative to hcp Cd, graphite, N₂ molecules, H₂ molecules and orthorhombic S₈.", "Our list of phases has no other structure of this formula, so none was compared.", "The gap in r²SCAN+rVV10 is typically 20 to 30% too narrow, by our tests."], "structure": {"cell": {"a": 5.959, "b": 7.328, "c": 10.306, "alpha": 70.77, "beta": 81.74, "gamma": 84.43}, "sites": [["Cd", "1a", 0, 0, 0], ["C", "2i", 0.1018, 0.2002, 0.3646], ["C", "2i", 0.1175, 0.1133, 0.2612], ["C", "2i", 0.2196, 0.7328, 0.8048], ["C", "2i", 0.2319, 0.6452, 0.703], ["C", "2i", 0.2733, 0.2885, 0.5461], ["C", "2i", 0.2771, 0.162, 0.4589], ["C", "2i", 0.5009, 0.2249, 0.8837], ["N", "2i", 0.0433, 0.8532, 0.8223], ["N", "2i", 0.0735, 0.6778, 0.6187], ["N", "2i", 0.319, 0.1648, 0.9096], ["N", "2i", 0.4196, 0.0179, 0.4554], ["H", "2i", 0.1236, 0.2634, 0.6236], ["H", "2i", 0.2607, 0.016, 0.2471], ["H", "2i", 0.252, 0.4403, 0.4834], ["H", "2i", 0.35, 0.7057, 0.8732], ["H", "2i", 0.375, 0.5472, 0.6893], ["H", "2i", 0.4258, 0.2608, 0.5976], ["S", "2i", 0.2485, 0.6853, 0.1584]], "relaxed_in": "r²SCAN+rVV10", "before_relaxation": {"source": "a measured one from the Crystallography Open Database", "space_group": "P-1", "cell": {"a": 5.896, "b": 7.193, "c": 10.948, "alpha": 73.61, "beta": 86.58, "gamma": 87.07}, "sites": [["Cd", "1a", 0, 0, 0], ["C", "2i", 0.1064, 0.2011, 0.3578], ["C", "2i", 0.1269, 0.1213, 0.2561], ["C", "2i", 0.205, 0.7257, 0.8181], ["C", "2i", 0.2225, 0.6461, 0.7179], ["C", "2i", 0.2667, 0.2724, 0.5511], ["C", "2i", 0.2771, 0.1573, 0.4574], ["C", "2i", 0.4991, 0.221, 0.8906], ["N", "2i", 0.0284, 0.8443, 0.8321], ["N", "2i", 0.0704, 0.6802, 0.629], ["N", "2i", 0.3194, 0.1643, 0.9178], ["N", "2i", 0.4213, 0.0198, 0.4521], ["H", "2i", 0.1336, 0.2404, 0.6068], ["H", "2i", 0.2529, 0.0411, 0.2492], ["H", "2i", 0.2598, 0.4081, 0.5068], ["H", "2i", 0.3174, 0.697, 0.8774], ["H", "2i", 0.3473, 0.564, 0.7119], ["H", "2i", 0.3998, 0.243, 0.6005], ["S", "2i", 0.2456, 0.6945, 0.1511]]}}, "values": {"formation_energy_eV_per_atom": 0.051, "energy_above_hull_meV_per_atom": 273, "cohesive_energy_eV_per_atom": 4.86, "band_gap_eV": 2.07, "gap_is_direct": true, "least_direct_gap_eV": 2.07, "density_g_per_cm3": 1.85, "volume_Å3_per_atom": 11.35, "magnetic_order": "none", "covalent_groups_of_non_metals_per_formula_unit": {"C12H12N6": 1, "CNS": 2}, "dimensions_of_bonding": 2, "is_polar": false, "nearest_neighbours_Å": {"C–H": 1.08, "C–N": 1.17, "C–S": 1.63, "Cd–N": 2.27}, "neighbours": {"Cd": "4 N (2 at 2.27 and 2 at 2.38 Å) and 2 S at 2.78 Å [CdN₄S₂ octahedron]", "C1 and C6": "1 N at 1.30 to 1.34 Å and 2 C at 1.40 to 1.49 Å", "C2, C3 and C4": "1 H at 1.08 Å, 1 N at 1.33 to 1.34 Å and 1 C at 1.39 to 1.40 Å (N–C–C 121 to 122°)", "C5": "3 H at 1.09 Å and 1 C at 1.49 Å", "C7": "1 N at 1.17 Å and 1 S at 1.63 Å (N–C–S 178°)", "N1": "2 C at 1.33 and 1.34 Å (118° apart) and 1 Cd at 2.38 Å", "N2": "2 C at 1.33 and 1.34 Å (117° apart)", "N3": "1 C at 1.17 Å and 1 Cd at 2.27 Å (C–N–Cd 167°)", "N4": "1 C at 1.30 Å and 1 N at 1.37 Å (C–N–N 114°)", "H1, H2, H3, H4, H5 and H6": "1 C at 1.08 to 1.09 Å", "S": "1 C at 1.63 Å and 1 Cd at 2.78 Å (C–S–Cd 99°)"}, "lowest_mixture_of_other_formulas": [{"formula": "C3H6N6", "space_group": "P2_1/c", "share_of_atoms": 0.451, "formation_energy_eV_per_atom": -0.23}, {"formula": "C", "share_of_atoms": 0.288}, {"formula": "(NH4)2S", "space_group": "Fm-3m", "share_of_atoms": 0.173, "formation_energy_eV_per_atom": -0.377, "structure_is_from": "OQMD"}, {"formula": "CdS", "space_group": "P6_3mc", "share_of_atoms": 0.054, "formation_energy_eV_per_atom": -0.786, "structure_is_from": "the Materials Project"}, {"formula": "(NH4)2S5", "space_group": "P2_1/c", "share_of_atoms": 0.034, "formation_energy_eV_per_atom": -0.3, "structure_is_from": "the Materials Project"}], "energy_above_that_mixture_meV_per_atom": 273}, "measured": ["Measured at an unlisted temperature: a = 5.896 Å, b = 7.193 Å, c = 10.948 Å, α = 73.61°, β = 86.58° and γ = 87.07° (Bai et al., CrystEngComm, 2012; COD 7207332). The relaxed volume is 5.5% smaller. In the measured cell, the relaxed fractional coordinates put every atom but H within 0.18 Å of its measured place, and every H within 0.34 Å. A measured place of H is often rough, above all where it was found with X-rays, which hardly see H and put it too near the atom that it is bonded to. One C atom's nearest N in the measured crystal lies at 1.15 Å, and in the relaxed one those two lie 1.17 Å apart. Either the calculation or the measurement may be at fault, since published coordinates are often much less sure than the cell.", "Measured: volume 12.01 Å³/atom (296 K, diffraction)."], "notes_on_the_results": {"notes": ["DFT reaches this structure both by itself and after a learned potential has taken the relaxation's first steps. No distortion of lower symmetry was looked for, except any that an order of spins or orbitals brings, so the crystal may be unstable against one.", "Its volume ends 5% smaller than in the measured structure from which it began. The calculation leaves out thermal and zero-point expansion.", "The strongest bonds, judged by their lengths, form layers, and the shortest contact between those is H–H at 2.55 Å. Between atoms other than H it is C–N at 3.26 Å.", "No moments survive from a start with parallel spins.", "The band gap is direct, at the zone-boundary point k = (0.5, 0.5, 0.5). The conduction bands are as low at a point near k = (0.44, 0.44, 0.17), to within 0.01 eV. Here k is in the reciprocal axes of the conventional cell."]}, "run_times": {"relaxation_and_ground_state": ["The learned potential PET-MAD, first guess at the structure, which DFT may not use (37 atoms): 14 s on 4 vCPUs (Intel Xeon).", "r²SCAN+rVV10 single point, 2 runs (37 atoms, 24 k-points, spin-polarised): 11 to 15 s each on 16 vCPUs (AMD EPYC).", "r²SCAN+rVV10 relaxation, 5 runs (37 atoms): from 9 s (24 k-points, 2 steps) to 40 s (24 k-points, 22 steps) on 16 vCPUs (AMD EPYC), summing to 1.8 min.", "r²SCAN+rVV10 single point with band energies, 2 runs (37 atoms, 24 k-points): 15 s (bands at 46 k-points) and 17 s (bands at 106 k-points) on 16 vCPUs (AMD EPYC).", "Together these used 45 vCPU-minutes."]}}